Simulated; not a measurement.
{"formula": "Li4CdAl3", "space_group": "P-4m2", "property": "relaxed structure and formation energy", "method": {"name": "r²SCAN", "program": "dft", "known_error": "On alloys and other crystals with few anions or none in our tests, it missed measured formation enthalpies by 0.05 eV per atom and volumes by 1.5% on average. Its competing phases and elements may have used any of our builds. Put on one zero, their energies agreed within 0.13 meV per atom in nine of ten, but about one magnetic run in fifty ended in another state."}, "notes": ["A learned potential took the relaxation's first steps, and DFT finished it. No distortion of lower symmetry was looked for, except any that an order of spins or orbitals brings, so the crystal may be unstable against one.", "The hull is built from a list of measured and predicted phases of these elements, in the same method. Most of those were relaxed by a learned potential and then loosely by DFT, which in a few left the potential's cell as it was.", "The states at the Fermi level are averaged over about 0.1 eV.", "A label such as Li1 counts that element's sites, in the structure's order.", "The formation energy is relative to bcc Li, hcp Cd and fcc Al.", "Our list of phases has no other structure of this formula, so none was compared."], "values": {"formation_energy_eV_per_atom": -0.228, "energy_above_hull_meV_per_atom": 0, "cohesive_energy_eV_per_atom": 2.5, "band_gap_eV": 0.0, "states_at_fermi_level_per_eV_per_atom": 0.18, "unenhanced_sommerfeld_coefficient_mJ_per_K2_per_mol_of_atoms": 0.43, "density_g_per_cm3": 2.81, "volume_Å3_per_atom": 16.35, "magnetic_order": "none", "dimensions_of_bonding": 3, "is_polar": false, "nearest_neighbours_Å": {"Al–Al": 2.75, "Li–Al": 2.75, "Li–Cd": 2.77, "Li–Li": 2.77}, "neighbours": {"Li1": "4 Li at 2.77 Å, 6 Al (4 at 2.79 and 2 at 3.23 Å) and 4 Cd at 3.18 Å", "Li2": "8 Al (4 at 2.75 and 4 at 3.18 Å), 4 Li at 2.77 Å and 2 Cd at 3.23 Å", "Li3": "4 Li at 2.77 Å, 8 Al (2 at 2.77 and 6 at 3.18 to 3.27 Å) and 2 Cd at 2.77 Å", "Cd": "10 Li (4 at 2.77, 4 at 3.18 and 2 at 3.23 Å) and 4 Al at 2.79 Å", "Al1": "4 Al at 2.75 Å and 10 Li (4 at 2.77, 4 at 3.18 and 2 at 3.23 Å)", "Al2": "10 Li (4 at 2.75 to 2.79 and 6 at 3.18 to 3.27 Å), 2 Al at 2.75 Å and 2 Cd at 2.79 Å"}, "lowest_mixture_of_other_formulas": [{"formula": "LiAl", "space_group": "Fd-3m", "share_of_atoms": 0.5, "formation_energy_eV_per_atom": -0.193, "structure_is_from": "the Materials Project"}, {"formula": "Li2CdAl", "space_group": "Pmma", "share_of_atoms": 0.5, "formation_energy_eV_per_atom": -0.242, "structure_is_from": "OQMD"}], "energy_above_that_mixture_meV_per_atom": -10}, "structure": {"cell": {"a": 4.502, "c": 6.453}, "sites": [["Li", "1a", 0, 0, 0], ["Li", "1c", 0.5, 0.5, 0.5], ["Li", "2g", 0, 0.5, 0.251], ["Cd", "1b", 0.5, 0.5, 0], ["Al", "1d", 0, 0, 0.5], ["Al", "2g", 0, 0.5, 0.7446]], "relaxed_in": "r²SCAN", "before_relaxation": {"source": "a calculated one from the Open Quantum Materials Database", "space_group": "P-4m2", "cell": {"a": 4.476, "c": 6.341}, "sites": [["Li", "1a", 0, 0, 0], ["Li", "1c", 0.5, 0.5, 0.5], ["Li", "2g", 0, 0.5, 0.2514], ["Cd", "1b", 0.5, 0.5, 0], ["Al", "1d", 0, 0, 0.5], ["Al", "2g", 0, 0.5, 0.7441]]}}, "notes_on_the_results": {"notes": ["The relaxed crystal is itself among the listed phases, one from OQMD.", "No moments survive from a start with parallel spins."]}, "run_times": {"relaxation_and_ground_state": ["The learned potential PET-MAD, first guess at the structure, which DFT may not use (8 atoms): 13 s on 4 vCPUs (AMD EPYC).", "r²SCAN single point, 4 runs (8 atoms): from 10 s (256 k-points, light settings) to 17 s (256 k-points, spin-polarised, light settings) on 4 vCPUs (Intel Xeon), summing to 60 s.", "r²SCAN relaxation (8 atoms, 256 k-points, 6 steps): 22 s on 4 vCPUs (Intel Xeon).", "r²SCAN single point with band energies (8 atoms, 360 k-points, bands at 179 k-points): 23 s on 4 vCPUs (Intel Xeon).", "Together these used 7.9 vCPU-minutes."]}}